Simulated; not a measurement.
{"formula": "Li4ErTm3Te8", "space_group": "R-3m", "property": "effective masses", "method": {"name": "r²SCAN+rVV10 without spin–orbit coupling or phonons, as the bare bands' conductivity masses, averaged over each edge's carriers at 300 K", "program": "Our DFT code and BoltzTraP2 26.3.1", "known_error": "We have no test with 4f electrons in the core, and in our tests against HSE06 with spin–orbit coupling, r²SCAN's mean masses were 8% off for the electrons of 12 semiconductors and 13% off for the holes of nine, which were mostly too light."}, "notes": ["A carrier's mass is the harmonic mean over directions.", "The distance to the next band is the least at one k-point, among the states within 0.1 eV of the edge.", "Spin–orbit coupling on its heavy atoms can change the masses markedly.", "Real 4f levels, which are left out, can lie within the gap, and then take the place of a band edge.", "Spin–orbit coupling splits a degenerate valence top, and can make the holes' density-of-states mass lighter.", "The calculated cell is nearly 4 copies of a smaller one. That folds the bands, so the next band can be the same one, brought from another wavevector.", "The remaining notes are on the crystal's structure and ground state.", "Er and Tm are calculated as trivalent, with their 4f electrons held in the core, so those moments and levels are left out. Their PAW files are pslibrary's, regenerated with an added f projector that was set by agreement with VASP.", "Tm's empty 4f level may really lie below the conduction band, and narrow the gap.", "The gap in r²SCAN+rVV10 is typically 20 to 30% too narrow, by our tests.", "With spin–orbit coupling a gap in r²SCAN+rVV10 is usually too narrow, so it needn't be nearer the real one than the gap without.", "The ground state's values with spin–orbit coupling are our DFT code's without it, plus the changes that VASP finds in r²SCAN, since our DFT code can't add it with our PAW files that hold 4f electrons in the core."], "caution": "The crystal's structure or ground state is in some doubt; see the notes after the results.", "values": {"electron_mass_mₑ": 0.4, "electron_masses_by_direction_mₑ": {"in the ab plane": 0.36, "along c": 0.52}, "electron_density_of_states_mass_mₑ": 1.1, "effective_density_of_conduction_states_at_300_K_per_cm3": 2.7e+19, "distance_to_the_next_conduction_band_eV": 0.0, "hole_mass_mₑ": 0.56, "hole_masses_by_direction_mₑ": {"in the ab plane": 0.53, "along c": 0.63}, "hole_density_of_states_mass_mₑ": 1.6, "effective_density_of_valence_states_at_300_K_per_cm3": 5.2e+19, "distance_to_the_next_valence_band_eV": 0.0}, "structure": {"cell": {"a": 8.547, "c": 20.993}, "sites": [["Li", "3a", 0, 0, 0], ["Li", "9e", 0.5, 0, 0], ["Er", "3b", 0, 0, 0.5], ["Tm", "9d", 0.5, 0, 0.5], ["Te", "6c", 0, 0, 0.2505], ["Te", "18h", 0.1662, 0.8338, 0.0827]], "relaxed_in": "r²SCAN+rVV10", "starting_structure": "a calculated one from the Alexandria database"}, "ground_state": {"method": "r²SCAN+rVV10", "program": "our DFT code", "energy_above_hull_meV_per_atom": 3, "magnetic_order_without_4f_moments": "none"}, "notes_on_the_results": {"notes": ["Three bands meet at the conduction bottom, to within 5 meV.", "Two bands meet at the valence top, to within 5 meV.", "The remaining notes are on the crystal's structure and ground state.", "The ground state's band edges weren't searched for again with spin–orbit coupling, so its gap with that may be too wide."]}, "run_times": {"this_property": ["Our DFT code, r²SCAN+rVV10 single point with band energies, 6 runs (16 atoms, 3×3×3 k-mesh): from 10 s (bands at 19 k-points) to 43 s (bands at 320 k-points) on 16 vCPUs (Intel Xeon), summing to 3.0 min.", "Our DFT code, r²SCAN+rVV10 single point with band energies (16 atoms, 3×3×3 k-mesh, bands at 1 k-point): 28 s on 4 vCPUs (Intel Xeon).", "BoltzTraP2, band interpolation and Boltzmann transport (16 atoms, 6 bands, 603 irreducible k-points): 8 s on 4 vCPUs (Intel Xeon).", "Together these used 51 vCPU-minutes."]}}